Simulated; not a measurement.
{"formula": "Ba2NiOsO6", "space_group": "Fm-3m", "property": "orbital make-up of the electronic states", "method": {"name": "r²SCAN+U (U = 2.4 eV on Ni), with Löwdin's projections of the states", "program": "our DFT code", "known_error": "In our tests on eleven compounds of Cr to Ni, VASP's U, which acts on other orbitals than our DFT code's, gave the d states 1 to 9 points more of the valence edge, in one made the lowest empty state another band's, and moved the d states' centre up by up to 0.4 eV and the anion's p down by up to 0.6 in the five where those were compared, while another choice of orbitals often changes a share by 10 to 60% of itself."}, "notes": ["Our DFT code projects the states on free atoms' orbitals, made orthogonal by Löwdin's method, and our own script averages over energy, so counts and shares are approximate.", "A shell's centre is the mean energy of the middle 80% of its filled states, over all its element's atoms, and its marks are the means around their 10% and 90% points. Its count includes its share of the bonds, so a formally empty shell has one too.", "What a shell has below the lowest energy that is counted, as in the 2s bands of N, O and F, is left out, so its count can be short.", "Energies are from the Fermi level, and states are counted down to −12 eV, or −17 for Ba 5p. A shell may have gaps between its marks, so its centre is a mean and needn't be a level. Weight in a distant band can pull a mark far out, and the centre too.", "The U lowers the filled states of the shell that it acts on and raises the empty ones, so these figures depend on its size.", "Densities of states are of both spins, and are converged to about 5%, except beside narrow peaks and in dips. Those at the Fermi level are averaged over about 0.1 eV, so beside a steep edge they take in its tail.", "The rest of the states lies in shells that aren't named, such as most elements' outer s, or in no orbital, as between the atoms. Most metals' empty p shells aren't projected on, so their neighbours' counts and shares take in part of that weight.", "The empty d shell of Ba is projected on for the shares, and not for the counts.", "The d shell of Ba is wide enough to take in part of the neighbours' states, so its weight at the Fermi level can be too high.", "These states are calculated without spin–orbit coupling, which would split Ba 5p and Os 5d.", "The remaining notes are on the crystal's structure and ground state.", "The magnetic orders were compared without spin–orbit coupling, which is strong on Os, and can change which is lowest.", "r²SCAN+U can choose the wrong magnetic order, or give one to a crystal that really has none."], "caution": "The crystal's structure or ground state is in some doubt; see the notes after the results.", "structure": {"cell": {"a": 8.053}, "sites": [["Ba", "8c", 0.25, 0.25, 0.25], ["Ni", "4a", 0, 0, 0], ["Os", "4b", 0.5, 0.5, 0.5], ["O", "24e", 0.2601, 0, 0]], "relaxed_in": "r²SCAN+U (U = 2.4 eV on Ni)", "starting_structure": "a calculated one from the Open Quantum Materials Database"}, "values": {"filled_shells": {"Ba 5p": {"electrons_per_atom": 5.9, "centre_eV": -11.57, "lower_mark_eV": -11.9, "upper_mark_eV": -9.9}, "Ni 3d": {"electrons_per_atom": 8.1, "centre_eV": -4.3, "lower_mark_eV": -6.6, "upper_mark_eV": -2.2}, "Os 5d": {"electrons_per_atom": 5.1, "centre_eV": -5.32, "lower_mark_eV": -7.3, "upper_mark_eV": -0.3}, "O 2p": {"electrons_per_atom": 5.1, "centre_eV": -3.58, "lower_mark_eV": -6.7, "upper_mark_eV": -1.7}}, "states_at_the_fermi_level_per_eV_per_atom": 0.6, "mean_states_per_eV_per_atom_in_ranges_from_the_fermi_level": {"−1.5 to 0 eV": 0.14, "−0.3 to 0 eV": 0.48, "0 to 0.3 eV": 0.35, "0 to 1.5 eV": 0.27}, "shares_at_the_fermi_level_percent": {"O 2p": 50, "Os 5d": 43, "Ba 5d": 3, "Ni 3d": 1, "the rest": 3}, "states_at_the_fermi_level_per_eV_per_atom_of_its_element": {"Ba 5d": 0.096, "Ni 3d": 0.045, "Os 5d": 2.56, "O 2p": 0.5}}, "ground_state": {"method": "r²SCAN+U", "program": "our DFT code", "energy_above_hull_meV_per_atom": 0, "magnetic_order": "ferromagnetic"}, "notes_on_the_results": {"notes": ["Within 1.5 eV of the Fermi level the density of states, per eV and atom and averaged over about 0.1 eV, is highest (0.62) at +1.15 eV. It stays above half of that from +0.88 to +1.38 eV. Unaveraged, it is under 0.002, as in a gap or a very light band, from about −1.42 to −0.62 eV.", "The remaining notes are on the crystal's structure and ground state.", "The Os ions lie on a symmetry axis and, by a rough count from the net moment, may have their d level partly filled. Uniform strains that split it led to no clearly lower state, but no run started from a Jahn–Teller distortion that alternates from ion to ion. So r²SCAN+U could have missed a gap that needs such a distortion, or an order of the orbitals or charges.", "The electrons with a U may settle in several states, and this is the lowest that a search found in this cell.", "The crystal comes out as a metal with its U, which suits insulators: a U favours moments, and an order of charges or orbitals that would open a gap can be missed."]}, "run_times": {"this_property": ["Our DFT code, r²SCAN+U single point with density of states, 2 runs (10 atoms, 8×8×8 k-mesh, 14×14×14 k-mesh for the density of states, spin-polarised): 20 to 22 s each on 16 vCPUs (AMD EPYC).", "Of these, the runs added for the analysis of the shells (methods run: r²SCAN+U) used 5.9 vCPU-minutes.", "Of these, the runs added for the analysis of the Fermi level (methods run: r²SCAN+U) used 5.3 vCPU-minutes.", "A calculation may also rest on runs that weren't added for it."]}}